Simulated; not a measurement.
{"formula": "Tl2TiCl6", "space_group": "Fm-3m", "property": "electric field gradients and quadrupole couplings", "method": {"name": "r²SCAN+rVV10", "program": "dft", "known_error": "In our tests on 74 crystals, 83 quadrupole couplings of various elements lay typically 10% from the measured ones, and within 25% four times in five, though small ones can be far off."}, "notes": ["The gradients are for atoms at rest. Vzz is the tensor's principal value of largest size. A coupling is the size of eQVzz/h, for the isotope's tabulated quadrupole moment Q (Stone, IAEA, INDC(NDS)-0833, 2021).", "Spin–orbit coupling is left out, which can move the gradients at and beside Tl. In our tests it moved some heavy elements' by next to nothing, and Bi's in Bi₂Se₃ by over half.", "The remaining notes are on the crystal's structure and ground state.", "The gap of a halide in r²SCAN+rVV10 is typically 25 to 35% too narrow, by our tests."], "structure": {"cell": {"a": 9.709}, "sites": [["Tl", "8c", 0.25, 0.25, 0.25], ["Ti", "4a", 0, 0, 0], ["Cl", "24e", 0.2412, 0, 0]], "relaxed_in": "r²SCAN+rVV10", "starting_structure": "a calculated one, made by putting other elements into a structure from the Materials Project or the Crystallography Open Database and relaxing it with the learned potential PET-OMat"}, "values": {"sites": {"Tl": {"Vzz_1e21_V_per_m2": 0.0}, "Ti": {"Vzz_1e21_V_per_m2": 0.0}, "Cl": {"Vzz_1e21_V_per_m2": 6.02, "asymmetry": 0.0, "Vzz_axis": "along ⟨100⟩ (towards a neighbouring Ti)", "isotope": "35Cl", "quadrupole_coupling_size_MHz": 11.9, "highest_NQR_line_MHz": 5.95}}}, "ground_state": {"method": "r²SCAN+rVV10", "program": "dft", "energy_above_hull_meV_per_atom": 0, "magnetic_order": "none"}, "notes_on_the_results": {"notes": ["Among the atoms of Cl, Vzz lies along 3 different directions.", "By Löwdin's projections, Cl's p orbital along the axis of Vzz holds 1.73 electrons, and the two across it 1.83 each on average. These counts move charge from anions to cations, so they compare only between sites with like neighbours, and to about 0.03 electron. In our tests an imbalance of under 0.2 electron followed the gradient poorly."]}, "run_times": {"this_property": ["r²SCAN+rVV10 single point with electric field gradients (9 atoms, 6×6×6 k-mesh): 13 s on 4 vCPUs (Intel Xeon).", "r²SCAN+rVV10 single point (9 atoms, 6×6×6 k-mesh): 17 s on 4 vCPUs (Intel Xeon).", "Together these used 2.0 vCPU-minutes."]}}